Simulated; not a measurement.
{"formula": "Mg3IrSn3", "space_group": "P6_3/mmc", "property": "orbital make-up of the electronic states", "method": {"name": "r²SCAN, with Löwdin's projections of the states", "program": "our DFT code", "known_error": "In our tests on 61 crystals, our DFT code and VASP agreed within 0.05 eV on a centre and 1 point on a share nine times in ten, but another choice of orbitals often changes a share by 10 to 60% of itself, and typically moves a centre by 0.1 eV, or by 0.3 for an early metal's d and 0.7 for a metal's p."}, "notes": ["Our DFT code projects the states on free atoms' orbitals, made orthogonal by Löwdin's method, and our own script averages over energy, so counts and shares are approximate.", "A shell's centre is the mean energy of the middle 80% of its filled states, over all its element's atoms, and its marks are the means around their 10% and 90% points. Its count includes its share of the bonds, so a formally empty shell has one too.", "Energies are from the Fermi level, and states are counted down to −12 eV, or −17 for Sn 5s and Sn 5p. A shell may have gaps between its marks, so its centre is a mean and needn't be a level. Weight in a distant band can pull a mark far out, and the centre too.", "Densities of states are of both spins, and are converged to about 5%, except beside narrow peaks and in dips. Those at the Fermi level are averaged over about 0.1 eV, so beside a steep edge they take in its tail.", "The rest of the states lies in shells that aren't named, such as most elements' outer s, or in no orbital, as between the atoms. Most metals' empty p shells aren't projected on, so their neighbours' counts and shares take in part of that weight.", "These states are calculated without spin–orbit coupling, which would split Ir 5d and Sn 5p.", "The remaining notes are on the crystal's structure and ground state.", "r²SCAN puts grey tin, the reference for Sn, about 0.1 eV per atom too far below white tin, the metal (against the real difference in Mehl et al., arXiv:2010.07168). So a metal's formation energy can be about 0.1 eV too high for each Sn atom, as our fit to measured intermetallics also finds, with a wide scatter. That changes its energy above the hull only where elemental Sn is a competing phase."], "values": {"filled_shells": {"Ir 5d": {"electrons_per_atom": 8.5, "centre_eV": -2.99, "lower_mark_eV": -4.5, "upper_mark_eV": -1.5}, "Sn 5s": {"electrons_per_atom": 1.6, "centre_eV": -7.22, "lower_mark_eV": -9.8, "upper_mark_eV": -2.3}, "Sn 5p": {"electrons_per_atom": 3.0, "centre_eV": -3.18, "lower_mark_eV": -7.2, "upper_mark_eV": -0.6}}, "states_at_the_fermi_level_per_eV_per_atom": 0.25, "mean_states_per_eV_per_atom_in_ranges_from_the_fermi_level": {"−1.5 to 0 eV": 0.38, "−0.3 to 0 eV": 0.34, "0 to 0.3 eV": 0.3, "0 to 1.5 eV": 0.34}, "shares_at_the_fermi_level_percent": {"Sn 5p": 55, "Ir 5d": 13, "Sn 5s": 9, "the rest": 23}, "states_at_the_fermi_level_per_eV_per_atom_of_its_element": {"Ir 5d": 0.23, "Sn 5s": 0.051, "Sn 5p": 0.31}}, "structure": {"cell": {"a": 8.781, "c": 4.471}, "sites": [["Mg", "6h", 0.5579, 0.1158, 0.25], ["Ir", "2c", "1/3", "2/3", 0.25], ["Sn", "6h", 0.1526, 0.3052, 0.25]], "relaxed_in": "r²SCAN", "starting_structure": "a calculated one from the Alexandria database"}, "ground_state": {"method": "r²SCAN", "program": "our DFT code", "energy_above_hull_meV_per_atom": 94, "magnetic_order": "none"}, "notes_on_the_results": {"notes": ["Within 1.5 eV of the Fermi level the density of states, per eV and atom and averaged over about 0.1 eV, is highest (0.49) at −1.20 eV. Within 1.5 eV of the Fermi level it is lowest (0.22) at +0.05 eV."]}, "run_times": {"this_property": ["Our DFT code, r²SCAN single point with density of states (14 atoms, 200 k-points, 1,215-point k-mesh for the density of states): 19 s on 16 vCPUs (AMD EPYC)."]}}